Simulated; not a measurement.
{"formula": "CuInTe2", "space_group": "I-42d", "property": "point defect", "of": {"defect": "Mg on In's site"}, "method": {"name": "r²SCAN+rVV10 supercell at one k-point, searched from several starting structures in PBEsol, corrected for its size, and set against HSE06's band edges", "program": "VASP 6.6.1, with our DFT code for the band edges and the permittivity, and pydefect 0.10.1 for the correction", "known_error": "Twenty-four acceptors' levels were 0.26 eV from measured ones on average, and mostly too deep; formation energies were 0.5 eV off for Schottky and Frenkel pairs, nearly all in halides, and a like calculation of neutral oxygen vacancies was 0.8 eV off."}, "notes": ["Only the nearest neighbours are listed, so longer bonds may be left out.", "The remaining notes are on the crystal's structure and ground state.", "The ground state's two gaps alone don't show whether spin–orbit coupling has inverted the bands.", "r²SCAN+rVV10 puts Cu's and Ag's filled d levels too high, so such a compound's gap is typically 0.6 to 1.1 eV too narrow, and can close.", "With spin–orbit coupling a gap in r²SCAN+rVV10 is usually too narrow, unless the bands are inverted, so it needn't be nearer the real one than the gap without."], "caution": "Some of these results are doubtful; see the notes after them.", "values": {"host_band_gap_eV": 1.02, "stable_charges": [0, -1], "transition_levels": [{"charges": "0/-1", "above_valence_band_eV": 0.04, "below_conduction_band_eV": 0.98, "kind": "shallow acceptor"}], "formation_energy_with_fermi_level_at_valence_band_top_eV": {"0": 0.51, "-1": 0.55}, "formation_energy_with_fermi_level_in_mid_gap_eV": 0.04, "growth_for_these_energies": {"favours_the_defect": "most", "chemical_potentials_from_elements_at_0_K_eV": {"Mg": -1.97, "In": -1.09}, "in_equilibrium_with": ["solid Cu₅Te₄ from our own calculations", "solid MgTe from the Materials Project", "solid MgTe₂ from the Materials Project"]}}, "structure": {"cell": {"a": 6.197, "c": 12.416}, "sites": [["Cu", "4a", 0, 0, 0], ["In", "4b", 0, 0, 0.5], ["Te", "8d", 0.2157, 0.25, 0.125]], "relaxed_in": "r²SCAN+rVV10", "starting_structure": "a measured one from the Crystallography Open Database"}, "ground_state": {"method": "r²SCAN+rVV10", "program": "our DFT code", "energy_above_hull_meV_per_atom": 0, "magnetic_order": "none"}, "notes_on_the_results": {"notes": ["Charges from +1 to −1 were calculated, in a supercell of 48 atoms whose images lie 11.6 Å apart. There, at one mean-value k-point, away from Γ, VASP relaxed six defect structures with PBEsol, and then, with r²SCAN+rVV10, the best at each charge that the defect held. A relaxation stops, often at its first step in the second functional, once it is predicted to gain under 4 meV more in the first or 8 meV in the second, and that gain is counted. One that runs out of steps may have up to 50 meV left. The size correction (after Kumagai and Oba) uses a static permittivity of 12.0 to 12.4 by axis, from our DFT code's perturbation theory with r²SCAN. That functional gives this crystal a direct gap of only 0.48 eV, so the permittivity is a rough one, from a coarse k-mesh that avoids the points of high symmetry.", "Aligned by the mean electrostatic potential, HSE06's valence-band top lies 0.39 eV below r²SCAN+rVV10's, and its conduction-band bottom 0.16 eV above r²SCAN+rVV10's, whose gap is 0.47 eV with the supercell's settings. These values leave out spin–orbit coupling, which narrows the ground state's gap by 0.18 eV. Unless it is said below, a deep level stays put while those edges move, so its depth changes by that edge's shift.", "The level (0/−1) is shallow: no deeper state of its hole was found by a search that began in PBEsol, and a hydrogen-like model with a calculated band mass of 0.42 free-electron masses binds it by roughly 0.039 eV.", "At a charge of −1, it has 4 Te at 2.77 Å, where In had 4 Te at 2.81 Å.", "With the Fermi level less than 0.47 eV below the conduction-band bottom its energy is below zero, so it would form until it had pushed the Fermi level back."]}, "run_times": {"this_property": ["Our DFT code, r²SCAN single point, 2 runs (8 atoms): 7 s (36 k-points) and 10 s (144 k-points) on 4 vCPUs (AMD EPYC).", "Our DFT code, r²SCAN single point with band energies, 3 runs (8 atoms): from 9 s (75 k-points, bands at 4 k-points) to 18 s (5×5×5 k-mesh, bands at 61 k-points) on 4 vCPUs (AMD EPYC), summing to 38 s.", "Our DFT code, HSE06 single point with band energies (8 atoms, 75 k-points, bands at 1 k-point): 62 s on 16 vCPUs (AMD EPYC).", "Our DFT code, r²SCAN DFPT permittivity and Born charges with their ground state (8 atoms, 32 k-points): 6.4 min on 4 vCPUs (AMD EPYC).", "Our DFT code, r²SCAN DFPT Γ-point phonons with their ground state (8 atoms, 32 k-points): 18 min on 4 vCPUs (AMD EPYC).", "pydefect, finite-size charge corrections, 5 runs: 2 to 3 s each on 4 vCPUs (AMD EPYC), summing to 11 s.", "Its runs, timed or not, include those on the perfect crystal, and any on an element, but not those behind its hull of competing phases."]}}